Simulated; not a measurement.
{"formula": "MgMnAlS4", "space_group": "Imma", "property": "lattice thermal conductivity", "of": {"temperature_K": 300}, "method": {"name": "the phonons' Boltzmann equation by relaxation times, with three-phonon and isotope scattering but none by electrons or spins, and wave-like tunnelling between branches, on forces from r²SCAN", "program": "The DFT code and phono3py 4.13, with our own scripts for the force constants", "known_error": "In our tests near 300 K, some in PBEsol, crystals that were too anharmonic for this method or had imaginary modes came out at 0.3 to 4 times the measured value."}, "notes": ["The crystal is taken as perfectly ordered, and any mixing of its elements on one kind of site, as in a solid solution, would usually lower the conductivity, and greatly if their masses differ widely.", "An element's sites are numbered in the order in which the structure lists them.", "The supercells' electrons are smeared by 0.2 eV, which weakens any anomaly that comes from the Fermi surface.", "Wavevectors q are in the reciprocal axes of the conventional cell.", "The remaining notes are on the crystal's structure and ground state.", "Without a U, r²SCAN can turn an insulating sulfide or selenide with moments into a metal, as r²SCAN did GaV₄S₈ in our tests, though most such metals had no gap in HSE06 either.", "r²SCAN can give a metal moments that are too large, or that the real one lacks, and can choose the wrong order."], "caution": "Some of these results are doubtful; see the notes after them.", "structure": {"cell": {"a": 7.294, "b": 7.341, "c": 10.008}, "sites": [["Mg", "4e", 0, 0.25, 0.6261], ["Mn", "4a", 0, 0, 0], ["Al", "4c", 0.25, 0.25, 0.25], ["S", "8h", 0, 0.0277, 0.241], ["S", "8i", 0.2292, 0.25, 0.0119]], "relaxed_in": "r²SCAN", "starting_structure": "a calculated one from the Materials Project"}, "values": {"conductivity_W_per_m_K": null}, "ground_state": {"method": "r²SCAN", "program": "dft", "energy_above_hull_meV_per_atom": 42, "magnetic_order": "ferromagnetic"}, "notes_on_the_results": {"notes": ["The conductivity isn't settled, since the fitted force constants give imaginary phonons, among them a long sound wave of 0.9i cm⁻¹ at q = (0, 1/7, 0) (in the Brillouin zone of Imma), moving the atoms mostly along a, with 55% of its kinetic energy on S (28% on S2 and 27% on S1), 23% on Mn, 12% on Al and 10% on Mg, which may be the fit's error or a real instability.", "With the imaginary modes simply left out, phono3py gives 5.0 W/(m K) at 300 K, as a mean over directions, with principal values from 4.8 to 5.2. That is by relaxation times and tunnelling, and without four-phonon scattering. It may be far off, and counts as no value. In our test in DFT, five real crystals with modes of up to 110i cm⁻¹ came out at 0.3 to 1.9 times their measured conductivities.", "The forces are those of the ferromagnetic state that was calculated, at 0 K. Heat that the spins carry is left out, and so is their scattering of phonons. That scattering would lower the lattice's part, above all where the spins are disordered. In r²SCAN the crystal has no gap, or one of under 0.1 eV. Heat that electrons carry, which is most of a good metal's, is left out, and so is their scattering of phonons. In our test, InAs, InSb and black phosphorus, whose calculated gaps are under 0.1 eV, came within 13% of their measured conductivities. Cu, TiC and θ-TaN came within 15% of the lattice's part in published calculations that have that scattering, but W was 4 times as high. Al was about 2 to 3.5 times as high as published even without it. TiN, HfN, TaC and NbC, which were checked for their high values, were 4 to 9 times as high as published lattice parts.", "Its harmonic spectrum, by frozen waves, leaves it unsettled whether any mode is imaginary. The lowest came out at 20i cm⁻¹ at q = (1/3, 0, 0)."]}, "run_times": {"this_property": ["Drawing of randomly displaced supercells: 2 s on 4 vCPUs (AMD EPYC).", "r²SCAN single point, 104 runs (spin-polarised): from 24 s (42 atoms, 24 k-points) to 99 s (70 atoms, 36 k-points) on 16 vCPUs (AMD EPYC), summing to 78 min.", "phono3py, harmonic phonons, after a fit of force constants to given forces (14 atoms, 490 q-points): 75 s on 16 vCPUs (AMD EPYC).", "phono3py, phonon Boltzmann transport by relaxation times with three-phonon scattering, after a fit of force constants to given forces (14 atoms, 490 q-points): 3.1 min on 16 vCPUs (AMD EPYC).", "Together these used 22 vCPU-hours."]}}